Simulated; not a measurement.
{"material": "I4₁md NbAs(001) on Pm-3m MgAg(100)", "family": "joints between two conductors", "design": {"substrate": "MgAg", "film": "NbAs", "fit": 1}, "method": "One abrupt interface between two stoichiometric slabs in vacuum, at 0 K, with the film strained to the substrate. Indices are on the axes of each space group's standard setting. Each crystal was relaxed beforehand in r²SCAN+rVV10 in VASP. The learned potential PET-MAD ranked its faces and endings, and with D3 chose the arrangement, and but for magnetic metals and some other magnets set the film's thinning and inner displacements and each slab's far face, which DFT holds as they are. On earlier builds of our DFT code (PAW, 480 eV, dipole correction), r²SCAN+rVV10 first relaxed up to 6 Å on each side of the interface, and the same atoms of each slab alone, for up to three pairs of endings. The reported pair is the one that then had the highest work of separation less the cost of its two cuts, which is the potential's less what the bare slabs gain in DFT. The (001) of NbAs is cut with its metal outermost. Wherever its bare slab's outer plane isn't yet wholly of As, the method starts that slab again with its outer bilayer slid and turned over, so that each Nb lies over an atom of As in the next bilayer, and each As over one of Nb. The film is then joined to the substrate again. PET-MAD, with D3, tries 48 placings of the two relaxed slabs as rigid bodies, and r²SCAN+rVV10 relaxes the best. That cell ends 0.29 J/m² below the first, so it's reported, and its positions from the learned potential are that placing's. In the reported joined cell, NbAs's outer plane is wholly of As. The other bare slab is the search's own, and may not be its lowest.", "check_against_measurements": {"summary": "The works were compared with published values for 30 pairs. The 6 pairs of solid elements, whose values rest on estimated surface energies, were 0.27 J/m² off (root mean square), but the 24 of a metal on a carbide, nitride or boride, mostly measured as liquid drops and then raised by 28% (the median by which the solid metals' calculated surface energies exceed their liquids' measured surface tensions), were 1.3 J/m² too high on average, and their differences hardly beat predicting none (1.15 against 1.26 J/m²). The work functions of 41 faces, nearly all of elements, were 0.31 eV off, and 0.11 eV too low on average. Works between other compounds, and the distance, are unchecked. About a fifth of the library was added after this comparison: most of its magnets, ordered alloys and semimetals, every crystal of over 24 atoms, and those with Pr, Nd or a noble gas.", "properties": {"work of separation": {"bar": "missed, with an error in a change of 1.18 J/m², against a bar of 0.45 and 1.44 for predicting no change", "least_change_taken_as_resolved": "1.45 J/m²"}, "contact potential": {"bar": "missed, with an error in a change of 0.41 eV, against a bar of 0.30 and 0.82 for predicting no change", "least_change_taken_as_resolved": "0.45 eV"}}}, "warnings": ["Nothing tests how far the two crystals would react in time, or whether this interface could be grown. Other faces, endings or oxygen contents can give very different values."], "caution": "Some of these results are doubtful; see the notes after them.", "substrate": {"formula": "MgAg", "space_group": "Pm-3m", "lattice_lengths_A": [3.286, 3.286, 3.286], "face": "(100)", "cells_in_the_ending": 1, "outer_planes_before_relaxing": "Ag, Mg at 1.6 Å", "on_the_relaxed_bare_face": "each element's outermost atom lies at a depth of 0.0 Å for Ag and 1.5 Å for Mg", "bare_work_function_eV": 4.22}, "film": {"formula": "NbAs", "space_group": "I4_1md", "lattice_lengths_A": [3.454, 3.454, 11.718], "face": "(001)", "cells_in_the_ending": 1, "outer_planes_before_relaxing": "Nb, As at 1.0 Å, Nb at 2.9 Å", "on_the_relaxed_bare_face": "each element's outermost atom lies at a depth of 0.0 Å for As and 1.0 Å for Nb", "note": "The lattice lengths are the unstrained crystal's, and the bare levels the strained film's.", "bare_work_function_eV": 4.47}, "fit": "9 cells of NbAs(001) on 10 of MgAg(100), with [100] along [013], in 108.0 Å² and 152 atoms; the film is strained by +0.3% and +0.3% in the plane and −0.1% along its normal", "values": {"work_of_separation_J_per_m2": 1.27, "shortest_distance_across_A": 2.54, "contact_potential_eV": 0.24}, "standard_errors": {}, "definitions": {"work_of_separation_J_per_m2": "The energy to part the interface into two relaxed slabs, with the film still strained.", "shortest_distance_across_A": "The shortest distance between an atom of the substrate and one of the film.", "contact_potential_eV": "The film's work function less the substrate's, on the bare faces that join."}, "search": ["the learned potential PET-MAD, with D3's dispersion, relaxed 32 placings of 2 pairs of endings, and has a work of separation of 2.86 J/m² for the first joined cell, against its own bare slabs", "MgAg ends, before relaxing and in one cell of its face, in Ag, Mg at 1.6 Å", "NbAs ends, before relaxing and in one cell of its face, in Nb, As at 1.0 Å, Nb at 2.9 Å"], "other_endings": ["ranked 0.13 J/m² behind, before the first pair was started again, was the pair with MgAg ending in Mg, Ag at 1.6 Å", "only the first pair of endings was started again, so the others' values aren't given", "another pair of endings tied with the first, in that ranking or in the potential's alone"], "bonding": "shortest distance across 2.54 Å (As–Ag, the film's atom first); contacts within 1.17 times their covalent radii and 0.7 Å of both atoms' shortest: As–Ag 13.9 per nm² at 2.54–3.06 Å, Nb–Ag 4.6 per nm² at 3.15–3.34 Å", "structure": {"cell_A": [[3.286, 9.857, 0.0], [-9.857, 3.286, 0.0], [0.0, 0.0, 38.4]], "symbols": "Mg Ag Mg Ag Mg Ag Mg Ag Mg Ag Mg Ag Mg Ag Mg Ag Mg Ag Mg Ag Mg Ag Mg Ag Mg Ag Mg Ag Mg Ag Mg Ag Mg Ag Mg Ag Mg Ag Mg Ag Mg Ag Mg Ag Mg Ag Mg Ag Mg Ag Mg Ag Mg Ag Mg Ag Mg Ag Mg Ag Mg Ag Mg Ag Mg Ag Mg Ag Mg Ag Mg Ag Mg Ag Mg Ag Mg Ag Mg Ag As Nb As Nb As Nb As Nb As Nb As Nb As Nb As Nb As Nb As Nb As Nb As Nb As Nb As Nb As Nb As Nb As Nb As Nb As Nb As Nb As Nb As Nb As Nb As Nb As Nb As Nb As Nb As Nb As Nb As Nb As Nb As Nb As Nb As Nb As Nb As Nb", "substrate_atoms": 80, "positions_from_the_learned_potential_A": [[-6.57, 3.29, 7.56], [-4.93, 4.93, 9.11], [-6.57, 3.29, 10.77], [-4.93, 4.93, 12.37], [-6.57, 3.29, 14.02], [-4.93, 4.93, 15.68], [-6.57, 3.29, 17.4], [-4.93, 4.93, 18.93], [-6.57, 6.57, 7.56], [-4.93, 8.22, 9.11], [-6.57, 6.57, 10.77], [-4.93, 8.21, 12.37], [-6.57, 6.57, 14.02], [-4.93, 8.21, 15.68], [-6.57, 6.57, 17.4], [-4.93, 8.21, 18.93], [-6.57, 9.86, 7.56], [-4.93, 11.5, 9.11], [-6.57, 9.86, 10.77], [-4.93, 11.5, 12.37], [-6.57, 9.86, 14.02], [-4.93, 11.5, 15.68], [-6.57, 9.86, 17.4], [-4.93, 11.5, 18.93], [-3.29, 3.29, 7.56], [-1.64, 4.93, 9.11], [-3.29, 3.29, 10.77], [-1.64, 4.93, 12.37], [-3.29, 3.29, 14.02], [-1.64, 4.93, 15.68], [-3.29, 3.29, 17.4], [-1.64, 4.93, 18.93], [-3.29, 6.57, 7.56], [-1.64, 8.22, 9.11], [-3.29, 6.57, 10.77], [-1.64, 8.21, 12.37], [-3.29, 6.57, 14.02], [-1.64, 8.21, 15.68], [-3.29, 6.57, 17.4], [-1.64, 8.21, 18.93], [-3.29, 9.86, 7.56], [-4.93, 1.64, 9.11], [-3.29, 9.86, 10.77], [-1.64, 11.5, 12.37], [-3.29, 9.86, 14.02], [-1.64, 11.5, 15.68], [-3.29, 9.86, 17.4], [-1.64, 11.5, 18.93], [3.29, 9.86, 7.56], [-8.21, 4.93, 9.11], [-6.57, 13.14, 10.77], [-8.21, 4.93, 12.37], [0.0, 0.0, 14.02], [-8.21, 4.93, 15.68], [3.29, 9.86, 17.4], [-8.21, 4.93, 18.93], [-0.0, 3.29, 7.56], [1.64, 4.93, 9.11], [0.0, 3.29, 10.77], [-8.21, 8.21, 12.37], [0.0, 3.29, 14.02], [1.64, 4.93, 15.68], [-0.0, 3.29, 17.4], [1.64, 4.93, 18.93], [-0.0, 6.57, 7.56], [1.64, 8.22, 9.11], [0.0, 6.57, 10.77], [1.64, 8.21, 12.37], [0.0, 6.57, 14.02], [1.64, 8.21, 15.68], [-0.0, 6.57, 17.4], [1.64, 8.21, 18.93], [-0.0, 9.86, 7.56], [-1.64, 1.64, 9.11], [0.0, 9.86, 10.77], [-1.64, 1.64, 12.37], [0.0, 9.86, 14.02], [-1.64, 1.64, 15.68], [-0.0, 9.86, 17.4], [-1.64, 1.64, 18.93], [-1.1, 2.83, 30.84], [-3.28, 1.74, 29.92], [-2.73, 3.38, 27.92], [-1.64, 1.19, 26.95], [-3.28, 1.73, 25.02], [-1.09, 2.83, 24.06], [-6.57, 8.31, 21.27], [-1.09, 8.31, 22.27], [-0.0, 6.12, 30.84], [-2.19, 5.02, 29.92], [-1.64, 6.66, 27.92], [-0.54, 4.47, 26.95], [-2.19, 5.02, 25.02], [0.01, 6.12, 24.06], [-4.38, 3.93, 21.27], [0.01, 0.64, 22.27], [1.09, 9.4, 30.84], [-1.09, 8.31, 29.92], [-0.54, 9.95, 27.92], [0.55, 7.76, 26.95], [-1.09, 8.31, 25.02], [1.1, 9.4, 24.06], [-5.47, 11.59, 21.27], [-6.57, 2.83, 22.27], [-7.67, 5.02, 30.84], [0.0, 0.64, 29.92], [0.55, 2.28, 27.92], [-8.21, 3.38, 26.95], [0.01, 0.64, 25.02], [-7.66, 5.02, 24.06], [-2.19, 10.5, 21.27], [1.1, 3.93, 22.27], [-6.57, 8.31, 30.84], [1.1, 3.93, 29.92], [1.65, 5.57, 27.92], [-7.11, 6.66, 26.95], [1.1, 3.93, 25.02], [-6.57, 8.31, 24.06], [0.01, 6.12, 21.27], [-2.19, 5.02, 22.27], [-5.48, 11.59, 30.84], [2.19, 7.21, 29.92], [2.74, 8.85, 27.92], [-6.02, 9.95, 26.95], [2.2, 7.21, 25.02], [-5.47, 11.59, 24.06], [-7.66, 5.02, 21.27], [-4.38, 9.4, 22.27], [-4.38, 3.93, 30.84], [-6.57, 2.83, 29.92], [-6.02, 4.47, 27.92], [-4.92, 2.28, 26.95], [-6.57, 2.83, 25.02], [-4.38, 3.93, 24.06], [-3.28, 7.21, 21.27], [-3.28, 1.74, 22.27], [-3.29, 7.21, 30.84], [-5.47, 6.12, 29.92], [-4.92, 7.76, 27.92], [-3.83, 5.57, 26.95], [-5.47, 6.12, 25.02], [-3.28, 7.21, 24.06], [1.1, 9.4, 21.27], [-5.47, 6.12, 22.27], [-2.19, 10.5, 30.84], [-4.38, 9.4, 29.92], [-3.83, 11.04, 27.92], [-2.73, 8.85, 26.95], [-4.38, 9.4, 25.02], [-2.19, 10.5, 24.06], [-1.09, 2.83, 21.27], [2.2, 7.21, 22.27]], "relaxed_positions_A": [[-6.57, 3.29, 7.56], [-4.93, 4.93, 9.11], [-6.57, 3.29, 10.77], [-4.93, 4.93, 12.37], [-6.57, 3.29, 14.02], [-4.91, 4.96, 15.7], [-6.53, 3.32, 17.3], [-4.96, 5.07, 18.91], [-6.57, 6.57, 7.56], [-4.93, 8.22, 9.11], [-6.57, 6.57, 10.77], [-4.93, 8.21, 12.37], [-6.57, 6.57, 14.02], [-4.92, 8.21, 15.69], [-6.61, 6.63, 17.38], [-4.84, 8.17, 19.06], [-6.57, 9.86, 7.56], [-4.93, 11.5, 9.11], [-6.57, 9.86, 10.77], [-4.93, 11.5, 12.37], [-6.57, 9.86, 14.02], [-4.92, 11.48, 15.72], [-6.55, 9.8, 17.38], [-4.82, 11.49, 18.8], [-3.29, 3.29, 7.56], [-1.64, 4.93, 9.11], [-3.29, 3.29, 10.77], [-1.64, 4.93, 12.37], [-3.29, 3.29, 14.02], [-1.64, 4.93, 15.67], [-3.24, 3.32, 17.36], [-1.67, 4.96, 19.04], [-3.29, 6.57, 7.56], [-1.64, 8.22, 9.11], [-3.29, 6.57, 10.77], [-1.64, 8.21, 12.37], [-3.29, 6.57, 14.02], [-1.64, 8.22, 15.67], [-3.25, 6.59, 17.34], [-1.58, 8.2, 19.03], [-3.29, 9.86, 7.56], [-4.93, 1.64, 9.11], [-3.29, 9.86, 10.77], [-1.64, 11.5, 12.37], [-3.29, 9.86, 14.02], [-1.62, 11.5, 15.69], [-3.22, 9.83, 17.37], [-1.53, 11.67, 18.98], [3.29, 9.86, 7.56], [-8.21, 4.93, 9.11], [-6.57, 13.14, 10.77], [-8.21, 4.93, 12.37], [0.0, 0.0, 14.02], [-8.23, 4.95, 15.72], [3.23, 9.81, 17.32], [-8.33, 4.89, 18.8], [-0.0, 3.29, 7.56], [1.64, 4.93, 9.11], [0.0, 3.29, 10.77], [-8.21, 8.21, 12.37], [0.0, 3.29, 14.02], [1.64, 4.93, 15.69], [-0.06, 3.3, 17.37], [1.54, 4.97, 19.05], [-0.0, 6.57, 7.56], [1.64, 8.22, 9.11], [0.0, 6.57, 10.77], [1.64, 8.21, 12.37], [0.0, 6.57, 14.02], [1.63, 8.19, 15.7], [-0.03, 6.55, 17.32], [1.64, 8.07, 18.94], [-0.0, 9.86, 7.56], [-1.64, 1.64, 9.11], [0.0, 9.86, 10.77], [-1.64, 1.64, 12.37], [0.0, 9.86, 14.02], [-1.66, 1.64, 15.69], [-0.02, 9.84, 17.36], [-1.73, 1.5, 19.02], [-1.1, 2.84, 30.72], [-3.28, 1.74, 29.8], [-2.73, 3.38, 27.8], [-1.64, 1.19, 26.83], [-3.28, 1.74, 24.88], [-1.09, 2.82, 23.96], [-6.58, 8.31, 21.15], [-1.08, 8.29, 22.15], [-0.0, 6.12, 30.72], [-2.19, 5.03, 29.8], [-1.64, 6.67, 27.8], [-0.54, 4.48, 26.83], [-2.19, 5.02, 24.89], [0.02, 6.11, 23.97], [-4.34, 3.91, 21.16], [-0.02, 0.68, 22.13], [1.09, 9.41, 30.72], [-1.09, 8.31, 29.8], [-0.54, 9.95, 27.8], [0.55, 7.76, 26.83], [-1.09, 8.31, 24.89], [1.12, 9.4, 23.96], [-5.51, 11.6, 21.24], [-6.55, 2.8, 22.14], [-7.67, 5.03, 30.72], [0.0, 0.64, 29.8], [0.55, 2.28, 27.8], [-8.21, 3.38, 26.83], [0.01, 0.64, 24.9], [-7.66, 5.02, 23.98], [-2.19, 10.43, 21.16], [1.1, 3.95, 22.14], [-6.57, 8.31, 30.72], [1.1, 3.93, 29.8], [1.65, 5.57, 27.8], [-7.11, 6.67, 26.83], [1.1, 3.92, 24.89], [-6.56, 8.31, 23.96], [-0.03, 6.13, 21.11], [-2.18, 5.03, 22.15], [-5.48, 11.6, 30.72], [2.19, 7.22, 29.8], [2.74, 8.86, 27.8], [-6.02, 9.95, 26.83], [2.2, 7.21, 24.89], [-5.46, 11.6, 23.98], [-7.63, 5.03, 21.24], [-4.38, 9.39, 22.13], [-4.38, 3.93, 30.72], [-6.57, 2.83, 29.8], [-6.02, 4.47, 27.8], [-4.92, 2.29, 26.83], [-6.57, 2.84, 24.9], [-4.4, 3.93, 23.96], [-3.23, 7.2, 21.11], [-3.28, 1.73, 22.09], [-3.29, 7.22, 30.72], [-5.47, 6.12, 29.8], [-4.92, 7.76, 27.8], [-3.83, 5.57, 26.83], [-5.47, 6.12, 24.89], [-3.29, 7.23, 23.96], [1.08, 9.41, 21.13], [-5.43, 6.12, 22.11], [-2.19, 10.5, 30.72], [-4.38, 9.41, 29.8], [-3.83, 11.05, 27.8], [-2.73, 8.86, 26.83], [-4.37, 9.41, 24.9], [-2.19, 10.51, 23.97], [-1.09, 2.9, 21.14], [2.15, 7.21, 22.12]], "largest_force_eV_per_A": 0.056}, "notes_on_the_results": {"warnings": ["The joined cell has rearranged, moving an atom of Nb in NbAs by 2.1 Å, and another search could end elsewhere.", "Alone, the slab of NbAs has rearranged, moving an atom of Nb by 2.1 Å, much as in the joined cell. Its bare levels are that slab's, and the work is measured against it.", "The new slab is one more start, and not a search of the face's reconstructions, and the second joined cell is one more placing. A lower joined cell would have a higher work, and could have another line-up and dipole. The comparison with measurements had each search's own bare slabs and joined cell, so it doesn't test a work that is found this way.", "The pairs of endings were ranked before this one was started again, and another could come first if it were too. The standard errors don't allow for that, or for a tie between endings."]}, "run_times": ["structure search with the learned potential PET-MAD and D3 (152 atoms): 402 s on 16 vCPUs (AMD EPYC).", "r²SCAN+rVV10 relaxation of a slab in our DFT code, 6 runs (72 to 152 atoms): 79 to 367 s each on 16 vCPUs (AMD EPYC).", "r²SCAN+rVV10 single point of a slab in our DFT code, 5 runs (72 to 152 atoms): 74 to 703 s each on 16 vCPUs (AMD EPYC).", "r²SCAN+rVV10 single point of a slab in our DFT code, 2 runs (152 atoms): 240 to 296 s each on 16 vCPUs (AMD EPYC).", "r²SCAN+rVV10 single point of a slab in our DFT code, 3 runs (72 to 80 atoms): 67 to 205 s each on 8 vCPUs (AMD EPYC, Intel Xeon).", "r²SCAN+rVV10 relaxation of a slab in our DFT code (72 atoms): 130 s on 8 vCPUs (AMD EPYC).", "search of a film's placings with the learned potential PET-MAD and D3 (152 atoms): 39 s on 16 vCPUs (Intel Xeon).", "r²SCAN+rVV10 relaxation of a slab in our DFT code (152 atoms): 362 s on 16 vCPUs (Intel Xeon)."]}